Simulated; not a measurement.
{"formula": "Sr2YCu2CoO7", "space_group": "Fmmm", "property": "effective masses", "method": {"name": "r²SCAN+U without spin–orbit coupling or phonons, as the bare bands' conductivity masses, averaged over each edge's carriers at 300 K", "program": "The DFT code and BoltzTraP2 26.3.1", "known_error": "We have no test on magnets, whose masses depend strongly on the functional and the U."}, "notes": ["A carrier's mass is the harmonic mean over directions.", "The distance to the next band is the least at one k-point, among the states within 0.1 eV of the edge.", "A density-of-states mass is that of one band with both spins which would hold as many carriers.", "The moments are held in their order, which a real crystal may have lost at 300 K. Another order, even of nearly the same energy, can halve or double a heavy mass.", "Values are capped at 50 mₑ. A heavier mass is only rough, and the interpolation's noise can make it far too light.", "These masses can depend strongly on the U, and with the same U two codes differed by a quarter in one of our tests. Real carriers in such a crystal may hop as small polarons, which are left out.", "Coordinates of k are in the reciprocal axes of the conventional cell.", "The remaining notes are on the crystal's structure and ground state.", "r²SCAN binds monovalent Cu in oxides too weakly against divalent Cu and the metal, by about 0.1 eV for each Cu atom in our test against measurement. So it makes Cu₂O unstable against CuO and Cu, though the real one is stable.", "r²SCAN+U can choose the wrong magnetic order, or give one to a crystal that really has none."], "caution": "Some of these results are doubtful; see the notes after them.", "structure": {"cell": {"a": 7.628, "b": 7.671, "c": 22.924}, "sites": [["Sr", "16m", 0, 0.2399, 0.0992], ["Y", "8c", 0, 0.25, 0.25], ["Cu", "16n", 0.2494, 0, 0.3212], ["Co", "8g", 0.3104, 0, 0], ["O", "8h", 0, 0.3276, 0], ["O", "8i", 0, 0, 0.1883], ["O", "8i", 0, 0, 0.314], ["O", "16j", 0.25, 0.25, 0.1867], ["O", "16n", 0.2329, 0, 0.075]], "relaxed_in": "r²SCAN+U (U = 2.3 eV on Co)", "starting_structure": "a calculated one from the Alexandria database"}, "values": {"electron_mass_mₑ": 1.0, "electron_masses_by_direction_mₑ": {"along a": 0.67, "along b": 0.73, "along c": "over 50"}, "electron_density_of_states_mass_mₑ": 1.9, "effective_density_of_conduction_states_at_300_K_per_cm3": 6.5e+19, "conduction_bottom_at": "zone-boundary point k = (1, 0, 0)", "distance_to_the_next_conduction_band_of_its_spin_eV": 0.0, "distance_to_the_conduction_bottom_of_the_other_spin_eV": 0.02, "hole_mass_mₑ": 0.61, "hole_masses_by_direction_mₑ": {"along b": 0.4, "along a": 0.41, "along c": "over 50"}, "hole_density_of_states_mass_mₑ": 2.7, "effective_density_of_valence_states_at_300_K_per_cm3": 1.1e+20, "valence_top_at": "zone-boundary point k = (0.5, 0.5, 0.5)", "distance_to_the_next_valence_band_of_its_spin_eV": 0.0, "distance_to_the_valence_top_of_the_other_spin_eV": 0.02}, "ground_state": {"method": "r²SCAN+U", "program": "dft", "energy_above_hull_meV_per_atom": 13, "magnetic_order": "ferrimagnetic"}, "notes_on_the_results": {"notes": ["Electrons, whose edge lies at the zone-boundary point k = (1, 0, 0): 0.67 mₑ along a, 0.73 along b and 62 along c, with a harmonic mean of 1.04. Their density-of-states mass, that of one band with both spins which would hold as many carriers as all their valleys do, is 1.89 mₑ. At the edge's own wavevector, the next band of its spin lies 0.01 eV higher. Among the states within 0.1 eV of the edge, that vertical distance falls to zero. The other spin's edge lies about 0.02 eV higher.", "Holes, whose edge lies at the zone-boundary point k = (0.5, 0.5, 0.5): 0.40 mₑ along b, 0.41 along a and 1300 along c, with a harmonic mean of 0.61. Their density-of-states mass, that of one band with both spins which would hold as many carriers as all their valleys do, is 2.65 mₑ. At the edge's own wavevector, the next band of its spin lies 0.02 eV lower. Among the states within 0.1 eV of the edge, that vertical distance falls to zero. The other spin's edge lies about 0.02 eV lower.", "HSE06 puts the conduction bottom at zone-boundary point k = (0, 1, 0), so the electrons' masses may differ from these.", "The gap of these bands, 0.47 eV, is well under HSE06's, 2.81, but HSE06 can overstate the gaps of such compounds, so either may be the nearer.", "The real crystal may be a metal, without these band edges.", "The remaining notes are on the crystal's structure and ground state.", "The crystal has moments on Cu, which has no U, and in our tests on such compounds the gap in r²SCAN+U was typically a third of HSE06's."]}, "run_times": {"this_property": ["r²SCAN+U single point with band energies, 7 runs (26 atoms, 135 k-points, spin-polarised): from 34 s (bands at 1 k-point) to 4.2 min (bands at 320 k-points) on 16 vCPUs (AMD EPYC), summing to 18 min.", "BoltzTraP2, band interpolation and Boltzmann transport (26 atoms, 9 bands, 740 irreducible k-points): 22 s on 4 vCPUs (AMD EPYC).", "Together these used 4.8 vCPU-hours."]}}